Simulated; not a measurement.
{"property": "adsorption energy beyond DFT", "adsorbate": "SiCl4", "adsorbate_name": "silicon tetrachloride", "adsorbate_formula": "Cl4Si", "surface": "bare cubic TaN(100), distorted", "series": ["Adsorption of the chlorosilanes on bare cubic TaN(100), distorted, changing the number of Cl", "Adsorption of the methylchlorosilanes on bare cubic TaN(100), distorted, changing the number of Cl", "Adsorption of the compounds SiX4 on bare cubic TaN(100), distorted, changing the ligands", "Adsorption of the compounds MCl4 on bare cubic TaN(100), distorted, changing the central atom M", "Adsorption of SiCl4 on the bare (100) faces of cubic nitrides and carbides, changing the compound"], "definition": "The energy of the slab with one adsorbate, less those of the relaxed clean slab and the free adsorbate, so that a negative one means binding. It has no zero-point, thermal or spin–orbit term.", "slab": "The slab was cut from the bulk crystal, with 3 atomic layers. The lowest is held at the bulk's places. The best arrangements from annealing with the learned potential PET-MAD-S were at most 0.01 eV lower in DFT. Its cell has 48 Ta and 48 N, and one adsorbate on one side, which is 0.65 per nm².", "structures": "A value beyond DFT is from single points on r²SCAN+rVV10's lattice and structures, and not at its own minimum. The structure with the adsorbate is the lowest found in which it stays whole, from poses that learned potentials proposed. 3 of its Cl are each bonded to 1 Ta of the surface; its Si is bonded to 1 Ta of the surface.", "methods": {"RPA": "Exact exchange and the RPA's correlation on PBEsol's orbitals, with PAW, cutoffs of 570 eV for the orbitals and 200 eV for the response, and the DFT code's own corrections for that cutoff and for the mesh. It takes the whole slab, without spin, in a cell 22 Å high, with a shifted 2×2 mesh, and the free adsorbate in a box. The slab has Fermi–Dirac smearing of 0.1 eV.", "the functionals": "Plane-wave PAW DFT, with a dipole correction and Gaussian smearing of 0.2 eV, extrapolated to none. r²SCAN+rVV10 relaxed the slabs at a cutoff of 570 eV with a Γ-centred 3×3 mesh. rev-vdW-DF2 and vdW-DF2 each relaxed the lowest structure and its references again, with no search of its own (so a looser form may be lower in it) and with the slab scaled to its own lattice, at 510 eV (570 for vdW-DF2). The free adsorbate is in a box, at Γ with 0.01 eV of smearing. The DFT code's cutoffs are the middle of a smooth edge, and its single points have its search for lower electronic states. The slab's runs have no spin."}, "known_errors": {"beyond DFT": "This sort of face and adsorbate is unchecked against measurements. In tests of convergence alone, a finer mesh or a higher response cutoff moved the RPA by 0.01 eV (1%) on average.", "the functionals": "Against 5 measured energies of small molecules on RuO₂, IrO₂ and TiN, r²SCAN+rVV10 failed our check. It missed them by 0.47 eV on average (41% of their mean), mostly binding too strongly. The other methods' errors in the energies were 31% in rev-vdW-DF2, 17% in vdW-DF2 and 36% in RPBE. None of those adsorbates had Cl or Si. Against the RPA on its own structures, on Cu, Ru, Mo and TiN, r²SCAN+rVV10 bound molecules more strongly by 0.42 eV on average (44%, in 38 cases), and atoms and radicals by 0.45 eV (12%, in 17). rev-vdW-DF2 did so by 21% and 13%. In 70 random cases, two searches that were at least as thorough as this one differed by over 0.05 eV in five (by up to 1.2 eV, or about 50%), and in a sixth only one of them found a minimum with the molecule whole. So a lower structure is missed in a few per cent or more. In 25 cases, 1.3 to 2 times the area moved the energy by 0.02 eV on average (1%), and 0.19 at most. On ten metallic faces two more held layers moved CO's and O's energies by 0.06 eV on average (2%), and by 0.13 at most. "}, "notes": ["Real cubic TaN has vacancies. This perfect, thin slab distorts, which lifts one top N in four and lowers the energy by about 0.17 eV for each top Ta. That pattern is this cell's, not a measured one, and an adsorbate can change it.", "The energies here count from a higher, metastable form.", "In r²SCAN+rVV10 the search also met a lower product of a reaction, so the whole adsorbate is at best metastable."], "doubts": ["Some of these results are doubtful; see the notes after them."], "adsorption_energy_eV": {"RPA": -2.59, "r²SCAN+rVV10": -2.99, "rev-vdW-DF2": -2.85}, "agreement": "All the methods agree on the sign.", "structure": {"about": "In Å, from the slab's nearest atom, with z along the outward normal.", "cell_ang": [[12.409, 0.0, 0.0], [0.0, 12.409, 0.0], [0.0, 0.0, 26.0]], "adsorbate": ["Si -2.22 -1.28 2.50", "Cl -0.23 0.23 2.48", "Cl -3.55 -3.27 2.52", "Cl -0.49 -2.90 2.51", "Cl -2.43 -0.99 4.54"], "nearest_atoms_of_the_slab": ["Ta 0.00 0.00 0.00", "Ta -3.38 -3.23 0.00", "Ta -0.07 -3.31 -0.01", "N -1.61 -1.74 -0.04", "Ta -3.24 -0.32 0.07", "N -4.91 -1.68 0.30", "N -4.80 -4.87 0.21", "N 1.57 1.47 0.31", "N -1.69 1.43 0.01", "N 1.42 -1.67 0.21", "N -1.70 -4.84 0.03", "N 1.49 -4.81 0.41", "Ta -0.03 2.91 -0.08", "Ta -6.29 -3.26 -0.11"]}, "notes_on_the_results": {"doubts": ["It counts as whole, but has 2 Si–Cl bonds stretched by over 18%, and so has gone part of the way to a reaction."]}, "run_times": ["the RPA on PBEsol's orbitals, in the DFT code, 2 runs (96 to 101 atoms): 456 to 468 s each on one H200.", "the RPA on PBEsol's orbitals, for the free adsorbate, in the DFT code (5 atoms): 21 s on one H100."]}